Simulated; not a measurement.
{"formula": "La2IrO6", "space_group": "P2_1/c", "property": "band gap", "method": {"name": "HSE06, without phonons or spin–orbit coupling", "program": "dft", "known_error": "In our one test on a magnet of a 4d or 5d metal HSE06's gap was about 2 eV wider than the measured one, and in 44 magnetic insulators of 3d metals it missed by 0.7 eV on average."}, "notes": ["Spin–orbit coupling, which is left out, may change this gap.", "Coordinates of k are in the reciprocal axes of the conventional cell.", "The remaining notes are on the crystal's structure and ground state.", "The magnetic orders were compared without spin–orbit coupling, which is strong on Ir, and can change which is lowest.", "r²SCAN can choose the wrong magnetic order, or give one to a crystal that really has none."], "values": {"band_gap_eV": 2.0, "gap_type": "indirect, but nearly direct", "valence_top_at": "zone-boundary point k = (0.5, 0.5, 0)", "conduction_bottom_at": "zone-boundary point k = (0, 0, 0.5)", "least_direct_gap_eV": 2.03, "least_direct_gap_at": "zone-boundary point k = (0, 0, 0.5)", "band_gap_with_spin_orbit_eV": null}, "structure": {"cell": {"a": 5.476, "b": 6.295, "c": 9.063, "beta": 122.34}, "sites": [["La", "4e", 0.2809, 0.0915, 0.7464], ["Ir", "2a", 0, 0, 0], ["O", "4e", 0.1157, 0.0481, 0.238], ["O", "4e", 0.2012, 0.7304, 0.0645], ["O", "4e", 0.3441, 0.1486, 0.0468]], "relaxed_in": "r²SCAN", "starting_structure": "a calculated one from the Alexandria database"}, "ground_state": {"method": "r²SCAN", "program": "dft", "energy_above_hull_meV_per_atom": 0, "band_gap_eV": 0.85, "band_gap_with_spin_orbit_eV": 0.72, "magnetic_order": "antiferromagnetic"}, "notes_on_the_results": {"notes": ["HSE06 with spin–orbit coupling isn't set up here for magnets. The change that the coupling makes in r²SCAN would leave a gap of 1.87 eV, but what it does to this partly filled shell there needn't hold in HSE06."]}, "run_times": {"this_property": ["HSE06 single point with band energies (18 atoms, 36 k-points, bands at 10 k-points, spin-polarised): 2.3 min on 16 vCPUs (Intel Xeon)."]}}